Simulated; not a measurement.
{"formula": "Ni12AlGe3", "space_group": "P4/mmm", "property": "plasma frequency and Fermi velocity", "method": {"name": "r²SCAN", "program": "The DFT code and BoltzTraP2 26.3.1", "known_error": "In our tests on 28 metals, its plasma frequencies missed the measured ones by 13% in the median and were mostly too high, most of all in the magnets Fe and FeSn, at 1.7 and 2.6 times the measured."}, "notes": ["BoltzTraP2 interpolated the bands from 308 irreducible k-points. The sums over the Fermi surface are at 300 K, without spin–orbit coupling. The plasma frequency is Drude's, unscreened. All electrons are taken to have one mean free path λ, which isn't calculated. Correlations that make electrons heavier are left out.", "These are the figures of the magnetic order that is given, and can change much with that order."], "caution": "The crystal's structure or ground state is in some doubt; see the notes after the results.", "values": {"plasma_frequency_eV": 1.89, "rms_fermi_velocity_1e5_m_per_s": 1.63, "resistivity_times_mean_free_path_1e-16_ohm_m2": 27.8, "lowest_plasma_frequency_eV": 1.63, "highest_plasma_frequency_eV": 2.0, "resistivity_times_mean_free_path_along_best_axis_1e-16_ohm_m2": 24.4, "resistivity_times_mean_free_path_along_worst_axis_1e-16_ohm_m2": 38.1, "spin_polarisation_of_current_percent": 27}, "structure": {"cell": {"a": 3.53, "c": 14.137}, "sites": [["Ni", "1a", 0, 0, 0], ["Ni", "1b", 0, 0, 0.5], ["Ni", "2g", 0, 0, 0.2506], ["Ni", "4i", 0, 0.5, 0.1248], ["Ni", "4i", 0, 0.5, 0.3749], ["Al", "1c", 0.5, 0.5, 0], ["Ge", "1d", 0.5, 0.5, 0.5], ["Ge", "2h", 0.5, 0.5, 0.2487]], "relaxed_in": "r²SCAN", "starting_structure": "a calculated one from the Alexandria database"}, "ground_state": {"method": "r²SCAN", "program": "dft", "energy_above_hull_meV_per_atom": 0, "magnetic_order": "ferromagnetic", "kind_of_order_is_decided_in_this_method": false}, "notes_on_the_results": {"notes": ["The plasma frequency is 2.00 eV in the ab plane and 1.63 along c, with a root mean square of 1.89.", "The resistivity times λ is 24.4 × 10⁻¹⁶ Ω m² in the ab plane and 38.1 along c, with a harmonic mean of 27.8.", "The mean plasma frequency is 1.50 eV for the majority spin and 1.14 eV for the minority spin, which add in squares. In these sums the two spins have 0.08 and 0.49 states per eV and atom, with root-mean-square velocities of 3.48 and 1.06 × 10⁵ m/s. With one relaxation time, the current's spin polarisation is 27%, in favour of the majority spin.", "The remaining notes are on the crystal's structure and ground state.", "The magnetic order is undecided, since the lowest states are too close to rank with confidence. DFT often gives a metal weak moments that the real one lacks, so this one's may not be real."]}, "run_times": {"this_property": ["r²SCAN single point with band energies, 7 runs (16 atoms, 1,352 k-points, spin-polarised): from 48 s (bands at 57 k-points) to 88 s (bands at 160 k-points) on 16 vCPUs (AMD EPYC), summing to 7.4 min.", "BoltzTraP2, band interpolation and Boltzmann transport, 3 runs (16 atoms): from 5 s (28 bands, 57 irreducible k-points) to 6 s (28 bands, 308 irreducible k-points) on 4 vCPUs (AMD EPYC), summing to 16 s.", "Together these used 2.0 vCPU-hours."]}}